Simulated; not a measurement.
{"formula": "Ag2Al2SeS3", "space_group": "C2", "property": "point defect", "of": {"defect": "Mg on Al's site"}, "method": {"name": "HSE06 supercell at one k-point, with the atoms held where r²SCAN left them after a search in PBEsol, and corrected for its size", "program": "VASP 6.6.1, with our DFT code for the band gap and the permittivities, and pydefect 0.10.1 for the correction", "known_error": "Only two deep acceptors' levels were checked, which were 0.06 and 0.13 eV deeper than measured."}, "notes": ["Charges from +1 to −1 were calculated, in a supercell of 48 atoms whose images lie 10.5 Å apart. There, at one mean-value k-point, away from Γ, VASP relaxed six defect structures with PBEsol, and then, with r²SCAN, the best at each charge that the defect held. A relaxation stops, often at its first step in the second functional, once it is predicted to gain under 4 meV more in the first or 8 meV in the second, and that gain is counted. One that runs out of steps may have up to 50 meV left. The size correction (after Kumagai and Oba) uses a static permittivity of 7.7 to 8.0 by axis.", "Only the nearest neighbours are listed, so longer bonds may be left out.", "The remaining notes are on the crystal's structure and ground state.", "r²SCAN puts Cu's and Ag's filled d levels too high, so such a compound's gap is typically 0.6 to 1.1 eV too narrow, and can close."], "caution": "Some of these results are doubtful; see the notes after them.", "values": {"host_band_gap_eV": 2.91, "stable_charges": [0, -1], "transition_levels": [{"charges": "0/-1", "above_valence_band_eV": null, "below_conduction_band_eV": null}]}, "structure": {"cell": {"a": 11.923, "b": 5.751, "c": 5.847, "beta": 118.53}, "sites": [["Ag", "4c", 0.1339, 0, 0.871], ["Al", "4c", 0.127, 0.5177, 0.3822], ["Se", "2a", 0, 0.2957, 0], ["S", "2b", 0, 0.7198, 0.5], ["S", "4c", 0.2508, 0.267, 0.7026]], "relaxed_in": "r²SCAN", "starting_structure": "a calculated one from the Open Quantum Materials Database"}, "ground_state": {"method": "r²SCAN", "program": "our DFT code", "energy_above_hull_meV_per_atom": 3, "magnetic_order": "none"}, "notes_on_the_results": {"notes": ["VASP then ran HSE06 on three of the defect's structures and on the perfect cell, with the atoms held. Those are the states that were stable in r²SCAN or might become so, and the hybrid hasn't tested any other charge. The valence-band top is the perfect cell's highest level, moved by r²SCAN's step from its k-point to the true top, and the gap of 2.9 eV is HSE06's by our DFT code.", "A carrier is widely spread in the hybrid. In so small a cell its exchange with itself and the size correction then make its level too deep, so that isn't settled. In our tests such acceptors came out 0.15 to 0.35 eV deeper than measured.", "As the Fermi level rises through the gap, the defect's charge goes from 0 to −1. (0/−1) isn't settled, and came out 0.41 eV above the valence-band top and 2.50 eV below the conduction-band bottom. No positive state was found to be stable in the gap (though +1 misses by under 0.01 eV).", "Counting from the valence-band top, the study from r²SCAN's energies, in the same gap, has (0/−1) at 0.26 eV.", "At a charge of −1, it has 3 S at 2.40 Å and 1 Se at 2.51 Å, where Al had 3 S at 2.26 Å and 1 Se at 2.38 Å. At a charge of 0, with one unpaired electron and 41% of the atoms' spin on one Se, two Ag and two S, it has 3 S at 2.41 Å and 1 Se at 2.54 Å, where Al had 3 S at 2.26 Å and 1 Se at 2.38 Å.", "At a charge of 0 a carrier has a wide orbital, which in so small a cell gains up to 0.12 eV too much by exchange with itself, so it may be bound that much less.", "HSE06 often makes so wide a gap too narrow, by a few tenths of an eV or, in the widest, by over 2 eV, so levels may lie further from one edge or both than is given, and one just inside the true gap may be missed."]}, "run_times": {"this_property": ["Our DFT code, r²SCAN single point (8 atoms, 60 k-points): 9 s on 4 vCPUs (AMD EPYC).", "Our DFT code, HSE06 single point with band energies (8 atoms, 60 k-points, bands at 3 k-points): 57 s on 16 vCPUs (AMD EPYC).", "Our DFT code, r²SCAN single point with band energies (8 atoms, 5×5×5 k-mesh, bands at 4 k-points): 13 s on 4 vCPUs (AMD EPYC).", "Our DFT code, r²SCAN DFPT Γ-point phonons, permittivity and Born charges with their ground state (8 atoms, 96 k-points, further k-points of its own for the field's response): 37 s on 16 vCPUs (AMD EPYC).", "pydefect, finite-size charge corrections, 8 runs: 2 to 3 s each on 4 vCPUs (AMD EPYC), summing to 18 s.", "Its runs, timed or not, include those on the perfect crystal, and the semilocal search for the defect's structures."]}}